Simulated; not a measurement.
{"material": "amorphous SiO₂/largely crystalline HfO₂ with an oxide layer of 75% Ba and 25% Ag", "family": "dipole layers between amorphous silica and largely crystalline hafnia", "design": {"dopant": "Ba", "codopant": "Ag", "share": 25}, "added_cations_1e14_per_cm2": {"Ag": 1.81, "Ba": 5.44}, "method": "Learned potentials made this structure. NEP89 quenched the two films, and PET-MAD relaxed them, and then, with every mass set to 25 u, melted the middle of the stack at 5000 K, held it at 3200 K for 4.5 ps, cooled it to 1400 K in 9 ps and then to 100 K, and relaxed it. r²SCAN at 500 eV (PAW, Γ point, dipole correction) then relaxed it for up to 12 steps, towards 0.12 eV/Å. Atoms tagged 0 stayed where the potentials put them, and those tagged 2 moved as one body. The undoped stacks' and crystalline oxides' values were calculated beforehand in the DFT code, with the same PAW files. A threshold shift is the vacuum step of a blank, which is the same stack with a layer of HfO₂, less this stack's.", "check_against_measurements": "This method missed its check: for six elements, differences between mean shifts were 0.32 V off, where 0.25 was allowed and predicting no change gives 0.44. That supports a large change's direction, and not its size. The other quantities are unchecked. No measured shift was compared for Ag. No measured shift was compared for Ba.", "limits": "There is no silicon channel, gate metal or fixed charge, and the layer was put at the interface by hand. The potentials have no explicit long-range electrostatics. PET-MAD's energies favour large dipoles more than r²SCAN's do, so it probably exaggerates differences between layers. The slab's free faces can set its gap. The melt's height is fixed by an assumed volume for each oxide, which the added thickness mostly repeats.", "note": "This is one small glass. Its step scatters from glass to glass by 0.6 to 1.2 V, depending on the layer, so only the mean of many is a prediction. A state's shares are as the DFT code divides it among the atoms, and another division would give other shares.", "zero_of_the_shifts": "The blank only adds HfO₂ to HfO₂, which should shift nothing, yet its vacuum step lies 0.26 ± 0.05 V from that of the stack with no layer, for an unknown cause. So the zero of these shifts is unsure by about that much, and those from the blank were mostly more negative than the measured ones.", "threshold_shift_of_all_cells_V": {"mean": -1.365, "standard_error": 0.095, "cells": 126, "mean_from_the_stack_with_no_layer": -1.102}, "r2SCAN": {"vacuum_step_hafnia_less_silica_eV": 0.292, "slab_gap_eV": 2.792, "highest_filled_state_shares": {"O": 0.59, "Si": 0.0, "Hf": 0.02, "Ba": 0.01, "Ag": 0.37}, "lowest_empty_state_shares": {"O": 0.42, "Si": 0.03, "Hf": 0.01, "Ba": 0.16, "Ag": 0.37}, "threshold_shift_V": -1.208, "largest_force_left_eV_per_angstrom": 0.592, "dopants": {"Ag": {"effective_coordination_number": 2.84, "oxygen_bond_angstrom": 2.233, "share_of_its_oxygens_on_Si": 0.29, "share_of_its_oxygens_on_Hf": 0.71}, "Ba": {"effective_coordination_number": 5.29, "oxygen_bond_angstrom": 2.731, "share_of_its_oxygens_on_Si": 0.54, "share_of_its_oxygens_on_Hf": 0.58}}, "Si_O_Si_bridges": 43, "oxygens_on_one_Si": 10, "O_O_bonds": 0}, "structure_from_the_learned_potentials": {"cell_angstrom": [10.5, 10.5, 30.0], "elements": "O O O O O O O O O O Si O O Si O Si O Si Si Si O O Si O Si Si O O O O O O O O O Si Si Si Si O O O O Si Si Si Si O O O O O O Si O Si Si Si O Si Si O O O Si O O O O O O O O O Hf O O Hf O O O O Hf Hf O Hf Hf O O O O O O O Hf Hf Hf O O O Hf O O O O Hf O O O O O Hf Hf O O O O Hf O O O Hf Hf O O Hf Hf O O O Hf O Hf O O Hf Hf O Hf O Hf O O O O O Ba Ba Ag Ba O O O Ba Ba Ba O O Ag", "tags": "111111010110011001101100110001111110100000001100101011010100010101000000212212122222111121121111122112211112221212222211212122112222211111212211111111111111111", "positions_angstrom": [[2.314, 7.192, 12.589], [4.8, 10.13, 18.789], [10.165, 10.35, 11.127], [1.58, 2.601, 11.747], [0.456, 5.47, 13.258], [9.949, 3.797, 10.489], [4.453, 9.65, 6.994], [8.877, 1.55, 12.615], [8.537, 1.467, 6.545], [9.185, 6.181, 11.467], [1.858, 5.657, 12.439], [7.376, 3.233, 5.232], [0.946, 4.693, 7.234], [2.655, 2.833, 12.992], [5.923, 0.019, 10.778], [6.876, 3.673, 9.156], [5.668, 2.308, 6.757], [2.276, 1.316, 15.637], [1.064, 3.594, 10.564], [7.638, 4.477, 6.273], [7.521, 4.674, 10.232], [6.947, 2.136, 9.699], [7.037, 1.801, 6.017], [3.736, 7.984, 9.053], [8.454, 2.725, 13.705], [9.652, 9.998, 9.626], [4.227, 7.091, 6.646], [0.634, 2.072, 6.825], [2.06, 8.692, 7.127], [9.518, 2.527, 14.9], [2.838, 4.493, 13.143], [4.43, 6.018, 10.922], [7.762, 9.626, 12.322], [1.629, 5.088, 10.909], [8.79, 6.766, 14.116], [10.15, 5.696, 7.258], [9.72, 1.42, 16.075], [1.544, 3.213, 7.563], [5.978, 0.838, 9.404], [6.539, 0.26, 5.64], [0.088, 8.867, 8.96], [5.784, 6.479, 8.622], [7.687, 3.846, 7.771], [4.573, 2.698, 7.883], [6.984, 9.27, 10.917], [4.918, 7.081, 9.881], [0.469, 8.68, 7.378], [9.09, 5.178, 6.132], [6.053, 7.99, 10.744], [5.279, 3.87, 8.798], [0.772, 0.949, 16.219], [10.352, 9.984, 6.602], [4.075, 2.162, 12.8], [9.181, 10.48, 12.445], [9.738, 0.863, 8.732], [9.376, 5.703, 13.052], [5.798, 6.813, 7.015], [9.106, 5.159, 10.207], [4.536, 1.378, 8.839], [9.944, 0.983, 7.132], [3.575, 8.362, 7.464], [8.208, 9.305, 9.849], [6.461, 5.6, 6.186], [8.61, 4.252, 13.114], [6.073, 9.755, 6.857], [1.914, 2.203, 14.289], [9.519, 5.755, 8.751], [6.605, 8.215, 6.705], [3.15, 3.108, 7.222], [6.627, 10.364, 8.272], [1.504, 2.949, 9.151], [10.481, 7.232, 6.86], [4.588, 1.297, 22.95], [0.834, 6.029, 18.276], [1.086, 8.018, 24.34], [1.084, 9.272, 22.757], [6.306, 5.183, 21.073], [6.335, 5.433, 23.24], [6.915, 2.529, 14.032], [1.088, 6.546, 22.952], [6.334, 4.059, 24.71], [8.082, 9.274, 22.757], [9.836, 5.435, 23.24], [4.588, 2.766, 24.342], [1.499, 7.286, 20.549], [0.944, 5.411, 20.182], [8.143, 9.47, 20.52], [0.489, 8.397, 16.074], [8.085, 6.549, 22.95], [7.834, 5.241, 18.904], [10.189, 3.683, 19.823], [1.089, 4.02, 22.76], [7.736, 0.069, 18.94], [8.74, 7.443, 16.834], [9.234, 8.699, 15.177], [0.997, 9.111, 20.606], [6.03, 1.22, 19.185], [2.838, 1.619, 24.768], [2.835, 4.06, 24.718], [1.215, 9.341, 18.597], [8.392, 4.294, 20.601], [9.831, 1.62, 24.767], [2.838, 6.87, 24.768], [6.259, 0.075, 21.086], [6.263, 2.212, 17.376], [6.046, 6.488, 19.193], [9.732, 5.722, 21.203], [6.335, 9.31, 24.715], [8.086, 1.302, 22.942], [4.586, 6.548, 22.948], [7.352, 4.662, 16.27], [9.833, 0.184, 23.241], [4.567, 4.052, 20.602], [6.334, 6.868, 24.767], [9.836, 6.87, 24.766], [4.592, 9.273, 22.755], [4.583, 4.021, 22.759], [2.835, 0.184, 23.24], [7.12, 8.619, 15.141], [4.45, 2.235, 19.989], [1.085, 1.297, 22.957], [4.674, 9.166, 20.564], [4.587, 8.018, 24.34], [4.286, 7.497, 19.596], [2.836, 9.311, 24.709], [8.086, 2.768, 24.336], [7.06, 6.582, 15.679], [2.811, 10.08, 20.986], [8.086, 4.026, 22.754], [6.34, 1.617, 24.765], [8.085, 8.018, 24.341], [9.834, 4.061, 24.711], [6.338, 0.181, 23.239], [5.686, 5.92, 14.431], [5.848, 7.001, 17.242], [7.806, 3.449, 17.741], [10.426, 7.734, 17.926], [6.651, 8.076, 20.342], [1.086, 2.77, 24.344], [4.896, 4.844, 18.813], [2.837, 5.432, 23.245], [9.831, 9.311, 24.712], [9.915, 10.443, 21.112], [2.764, 4.826, 20.919], [8.801, 0.119, 15.825], [9.525, 8.277, 19.666], [5.851, 0.438, 14.726], [1.21, 1.712, 18.956], [4.253, 6.993, 13.433], [4.554, 4.136, 16.406], [7.358, 2.77, 19.736], [9.387, 2.25, 17.425], [10.062, 9.734, 13.561], [5.664, 4.253, 12.347], [3.312, 8.564, 17.257], [2.046, 9.729, 12.79], [2.982, 2.161, 16.79], [3.095, 10.489, 15.161], [7.075, 9.215, 17.401]]}, "structure_after_r2SCAN": {"cell_angstrom": [10.5, 10.5, 30.0], "elements": "O O O O O O O O O O Si O O Si O Si O Si Si Si O O Si O Si Si O O O O O O O O O Si Si Si Si O O O O Si Si Si Si O O O O O O Si O Si Si Si O Si Si O O O Si O O O O O O O O O Hf O O Hf O O O O Hf Hf O Hf Hf O O O O O O O Hf Hf Hf O O O Hf O O O O Hf O O O O O Hf Hf O O O O Hf O O O Hf Hf O O Hf Hf O O O Hf O Hf O O Hf Hf O Hf O Hf O O O O O Ba Ba Ag Ba O O O Ba Ba Ba O O Ag", "tags": "111111010110011001101100110001111110100000001100101011010100010101000000212212122222111121121111122112211112221212222211212122112222211111212211111111111111111", "positions_angstrom": [[2.249, 7.037, 12.726], [3.726, 10.262, 18.824], [10.154, 10.271, 11.157], [1.502, 2.496, 11.694], [0.336, 5.348, 13.346], [9.897, 3.742, 10.424], [4.453, 9.65, 6.994], [8.93, 1.426, 12.668], [8.537, 1.467, 6.545], [9.18, 6.106, 11.494], [1.749, 5.531, 12.551], [7.376, 3.233, 5.232], [0.946, 4.693, 7.234], [2.474, 2.684, 13.019], [5.929, 0.025, 10.777], [6.876, 3.673, 9.156], [5.668, 2.308, 6.757], [1.949, 1.139, 15.538], [1.006, 3.544, 10.568], [7.638, 4.477, 6.273], [7.496, 4.685, 10.222], [6.947, 2.134, 9.687], [7.037, 1.801, 6.017], [3.736, 7.984, 9.053], [8.355, 2.585, 13.696], [9.648, 9.996, 9.64], [4.227, 7.091, 6.646], [0.634, 2.072, 6.825], [2.06, 8.692, 7.127], [9.289, 2.435, 14.994], [2.699, 4.329, 13.217], [4.419, 6.021, 10.927], [7.742, 9.541, 12.323], [1.551, 5.022, 10.988], [8.599, 6.608, 14.11], [10.15, 5.696, 7.258], [9.391, 1.222, 16.079], [1.544, 3.213, 7.563], [5.978, 0.838, 9.404], [6.539, 0.26, 5.64], [0.088, 8.867, 8.96], [5.784, 6.479, 8.622], [7.687, 3.846, 7.771], [4.573, 2.698, 7.883], [6.976, 9.263, 10.915], [4.912, 7.071, 9.878], [0.469, 8.68, 7.378], [9.09, 5.178, 6.132], [6.026, 8.004, 10.717], [5.279, 3.87, 8.798], [0.473, 0.791, 16.205], [10.352, 9.984, 6.602], [3.891, 1.983, 12.918], [9.178, 10.35, 12.507], [9.738, 0.863, 8.732], [9.259, 5.57, 13.078], [5.798, 6.813, 7.015], [9.088, 5.133, 10.205], [4.536, 1.378, 8.839], [9.944, 0.983, 7.132], [3.575, 8.362, 7.464], [8.193, 9.319, 9.836], [6.461, 5.6, 6.186], [8.522, 4.106, 13.077], [6.073, 9.755, 6.857], [1.594, 2.047, 14.215], [9.519, 5.755, 8.751], [6.605, 8.215, 6.705], [3.15, 3.108, 7.222], [6.627, 10.364, 8.272], [1.504, 2.949, 9.151], [10.481, 7.232, 6.86], [3.549, 1.203, 22.966], [-0.044, 5.725, 18.21], [0.047, 7.924, 24.356], [0.044, 9.178, 22.773], [5.252, 5.138, 21.087], [5.295, 5.34, 23.256], [6.801, 2.334, 13.888], [0.049, 6.453, 22.968], [5.295, 3.965, 24.726], [7.043, 9.18, 22.773], [8.796, 5.341, 23.256], [3.548, 2.672, 24.358], [0.177, 7.164, 20.302], [-0.135, 5.188, 20.11], [7.134, 9.361, 20.516], [0.036, 8.166, 16.238], [7.046, 6.456, 22.966], [6.716, 5.185, 18.939], [8.904, 3.726, 19.456], [0.049, 3.927, 22.776], [6.684, -0.118, 18.872], [8.236, 7.342, 16.85], [8.906, 8.478, 15.142], [-0.057, 9.068, 20.654], [5.193, 1.23, 19.137], [1.798, 1.525, 24.784], [1.796, 3.966, 24.734], [0.421, 9.325, 18.691], [7.208, 4.302, 20.66], [8.792, 1.526, 24.783], [1.798, 6.776, 24.784], [5.28, 0.032, 21.065], [5.795, 2.183, 17.418], [5.075, 6.447, 19.152], [8.718, 5.52, 21.221], [5.296, 9.216, 24.731], [7.047, 1.208, 22.958], [3.546, 6.455, 22.964], [7.219, 4.502, 16.42], [8.794, 0.09, 23.257], [3.519, 4.066, 20.597], [5.295, 6.774, 24.783], [8.796, 6.776, 24.782], [3.552, 9.179, 22.771], [3.543, 3.928, 22.775], [1.796, 0.09, 23.256], [6.756, 8.386, 15.086], [3.56, 2.271, 19.931], [0.045, 1.203, 22.973], [3.686, 9.188, 20.526], [3.548, 7.924, 24.356], [3.318, 7.578, 19.448], [1.797, 9.217, 24.725], [7.046, 2.674, 24.352], [6.684, 6.348, 15.802], [1.787, 10.045, 21.03], [7.046, 3.932, 22.77], [5.301, 1.523, 24.781], [7.045, 7.925, 24.357], [8.795, 3.968, 24.727], [5.299, 0.088, 23.255], [5.491, 5.549, 14.437], [5.208, 6.771, 17.149], [7.522, 3.281, 17.933], [9.803, 7.585, 18.096], [5.633, 7.989, 20.38], [0.046, 2.676, 24.36], [3.784, 4.917, 18.832], [1.797, 5.338, 23.261], [8.791, 9.217, 24.728], [8.871, 10.328, 21.149], [1.687, 4.735, 20.914], [8.485, -0.046, 15.643], [8.522, 8.295, 19.556], [5.601, 0.451, 14.905], [1.106, 1.373, 18.855], [4.391, 6.955, 13.252], [4.186, 4.044, 16.427], [6.547, 2.595, 19.866], [8.927, 1.873, 17.464], [9.995, 9.491, 13.584], [5.526, 4.047, 12.359], [2.547, 8.522, 17.128], [1.97, 9.569, 12.666], [2.75, 1.934, 16.667], [2.714, 10.286, 15.053], [6.564, 9.055, 17.264]]}, "run_times": ["melt and quench of 2 cells with the learned potential PET-MAD, 64 runs (159 atoms): 2,078 to 5,082 s each on 4 vCPUs (AMD EPYC, Intel Xeon).", "r²SCAN relaxation, 126 runs (159 atoms): 127 to 819 s each on 16 vCPUs (AMD EPYC, Intel Xeon).", "HSE06 single point, 4 runs (159 atoms): 568 to 1,014 s each on 16 vCPUs (AMD EPYC, Intel Xeon)."]}